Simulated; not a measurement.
{"formula": "C10H6Cl2N2S2", "space_group": "P-1", "property": "electric field gradients and quadrupole couplings", "method": {"name": "r²SCAN+rVV10", "program": "dft", "known_error": "In our tests on 74 crystals, 83 quadrupole couplings of various elements lay typically 10% from the measured ones, and within 25% four times in five, though small ones can be far off."}, "notes": ["The gradients are for atoms at rest. Vzz is the tensor's principal value of largest size. A coupling is the size of eQVzz/h, for the isotope's tabulated quadrupole moment Q (Stone, IAEA, INDC(NDS)-0833, 2021). A site's number counts its element's sites in the structure's order.", "Our tests had no ²H, and no ¹⁴N in a molecule. Where water or a CH₃, NH₃ or NH₄ group turns, a measured coupling is an average, and can be far smaller.", "The remaining notes are on the crystal's structure and ground state.", "In a crystal of molecules, the gap in r²SCAN+rVV10 was typically 35 to 45% narrower than by G₀W₀ in our tests."], "values": {"sites": {"C1": {"Vzz_1e21_V_per_m2": -2.33, "asymmetry": 0.08}, "C2": {"Vzz_1e21_V_per_m2": -2.37, "asymmetry": 0.12}, "C3": {"Vzz_1e21_V_per_m2": -2.23, "asymmetry": 0.19}, "C4": {"Vzz_1e21_V_per_m2": -1.98, "asymmetry": 0.47}, "C5": {"Vzz_1e21_V_per_m2": -1.93, "asymmetry": 0.49}, "C6": {"Vzz_1e21_V_per_m2": -2.33, "asymmetry": 0.2}, "C7": {"Vzz_1e21_V_per_m2": 4.78, "asymmetry": 0.36}, "C8": {"Vzz_1e21_V_per_m2": 2.17, "asymmetry": 0.16}, "C9": {"Vzz_1e21_V_per_m2": 2.27, "asymmetry": 0.27}, "C10": {"Vzz_1e21_V_per_m2": 4.73, "asymmetry": 0.42}, "H1": {"Vzz_1e21_V_per_m2": 2.69, "asymmetry": 0.05, "isotope": "2H", "quadrupole_coupling_size_MHz": 0.186, "highest_NQR_line_MHz": 0.142}, "H2": {"Vzz_1e21_V_per_m2": 2.72, "asymmetry": 0.05, "isotope": "2H", "quadrupole_coupling_size_MHz": 0.188, "highest_NQR_line_MHz": 0.143}, "H3": {"Vzz_1e21_V_per_m2": 2.73, "asymmetry": 0.04, "isotope": "2H", "quadrupole_coupling_size_MHz": 0.188, "highest_NQR_line_MHz": 0.143}, "H4": {"Vzz_1e21_V_per_m2": 2.87, "asymmetry": 0.07, "isotope": "2H", "quadrupole_coupling_size_MHz": 0.199, "highest_NQR_line_MHz": 0.152}, "H5": {"Vzz_1e21_V_per_m2": 2.84, "asymmetry": 0.07, "isotope": "2H", "quadrupole_coupling_size_MHz": 0.196, "highest_NQR_line_MHz": 0.151}, "H6": {"Vzz_1e21_V_per_m2": 2.6, "asymmetry": 0.04, "isotope": "2H", "quadrupole_coupling_size_MHz": 0.18, "highest_NQR_line_MHz": 0.137}, "N1": {"Vzz_1e21_V_per_m2": -7.87, "asymmetry": 0.08, "isotope": "14N", "quadrupole_coupling_size_MHz": 3.89, "highest_NQR_line_MHz": 3.0}, "N2": {"Vzz_1e21_V_per_m2": -7.96, "asymmetry": 0.08, "isotope": "14N", "quadrupole_coupling_size_MHz": 3.93, "highest_NQR_line_MHz": 3.03}, "S1": {"Vzz_1e21_V_per_m2": 16.3, "asymmetry": 0.74, "isotope": "33S", "quadrupole_coupling_size_MHz": 27.4, "highest_NQR_line_MHz": 14.9}, "S2": {"Vzz_1e21_V_per_m2": 16.2, "asymmetry": 0.75, "isotope": "33S", "quadrupole_coupling_size_MHz": 27.1, "highest_NQR_line_MHz": 14.8}, "Cl1": {"Vzz_1e21_V_per_m2": 35.7, "asymmetry": 0.05, "Vzz_axis": "towards a neighbouring C", "isotope": "35Cl", "quadrupole_coupling_size_MHz": 70.5, "highest_NQR_line_MHz": 35.3}, "Cl2": {"Vzz_1e21_V_per_m2": 36.0, "asymmetry": 0.04, "Vzz_axis": "towards a neighbouring C", "isotope": "35Cl", "quadrupole_coupling_size_MHz": 71.1, "highest_NQR_line_MHz": 35.6}}}, "structure": {"cell": {"a": 6.175, "b": 7.241, "c": 12.354, "alpha": 92.78, "beta": 99.25, "gamma": 99.7}, "sites": [["C", "2i", 0.0782, 0.4712, 0.1072], ["C", "2i", 0.0962, 0.0689, 0.914], ["C", "2i", 0.1211, 0.9001, 0.2652], ["C", "2i", 0.1394, 0.9903, 0.0989], ["C", "2i", 0.1546, 0.5721, 0.9358], ["C", "2i", 0.1672, 0.6541, 0.7671], ["C", "2i", 0.197, 0.8689, 0.3816], ["C", "2i", 0.2348, 0.5432, 0.0445], ["C", "2i", 0.2373, 0.0624, 0.0122], ["C", "2i", 0.2645, 0.7201, 0.671], ["H", "2i", 0.0721, 0.7763, 0.4159], ["H", "2i", 0.1572, 0.7966, 0.6188], ["H", "2i", 0.3541, 0.8174, 0.3919], ["H", "2i", 0.4117, 0.5735, 0.0772], ["H", "2i", 0.4151, 0.1142, 0.0249], ["H", "2i", 0.4296, 0.8046, 0.6981], ["N", "2i", 0.2552, 0.9688, 0.2008], ["N", "2i", 0.2865, 0.6417, 0.8621], ["S", "2i", 0.1214, 0.4175, 0.2429], ["S", "2i", 0.1631, 0.1464, 0.7912], ["Cl", "2i", 0.2535, 0.092, 0.4643], ["Cl", "2i", 0.2995, 0.5211, 0.5841]], "relaxed_in": "r²SCAN+rVV10", "starting_structure": "a measured one from the Crystallography Open Database"}, "ground_state": {"method": "r²SCAN+rVV10", "program": "dft", "energy_above_hull_meV_per_atom": 277, "magnetic_order": "none"}, "notes_on_the_results": {"notes": ["By Löwdin's projections, Cl1's p orbital along the axis of Vzz holds 1.29 electrons, and the two across it 1.96 each on average; Cl2's p orbital along the axis of Vzz holds 1.28 electrons, and the two across it 1.96 each on average. These counts move charge from anions to cations, so they compare only between sites with like neighbours, and to about 0.03 electron. In our tests such counts followed large changes of a gradient, but not always those of about 10%."]}, "run_times": {"this_property": ["r²SCAN+rVV10 single point with electric field gradients (44 atoms, 80 k-points): 18 s on 16 vCPUs (AMD EPYC).", "r²SCAN+rVV10 single point (44 atoms, 80 k-points): 33 s on 16 vCPUs (AMD EPYC).", "Together these used 14 vCPU-minutes."]}}